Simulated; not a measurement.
{"material": "Co(0001) on Ti-ended Ti₅Si₃(0001) (Mn₅Si₃ structure)", "family": "metal films on ceramics with which they would react", "design": {"metal": "Co(0001)", "substrate": "Ti5Si3(0001):Ti"}, "interface": "Co(0001) on Ti-ended Ti₅Si₃(0001) (Mn₅Si₃ structure)", "metal_structure": "hcp", "model": "A clean film on a clean face, at 0 K. It is strained to a common cell with at least six of its atoms to a layer, and never to a smaller one or a multiple of that, even where the two lattices match, so it usually meets the face at many different sites. The work of adhesion is the work to part them, or twice the metal's surface energy if that is less. The contact angle follows from it by the Young–Dupré equation.", "method": "r²SCAN+rVV10 with PAW at 450 eV, in the DFT code. The learned potential PET-MAD searched for the face's reconstruction and the film's placing, and DFT relaxed the lowest that it found, with the ceramic's lower half held and the film's outer layers rigid. There is no dipole correction. Each material's crystal and surface energy, and an insulator's band edges, were calculated once beforehand, and aren't among this design's timed runs.", "check_against_measurements": {"summary": "This method failed its check. On 45 pairs that would react, changes in the work of adhesion were 1.3 J/m² from those of liquid drops, mostly read at second hand, where 0.45 was allowed and predicting none gives 0.94. Under half of the large changes had the right sign. The drops' works were divided by 0.78, for temperature. A real drop lies on the products of its reaction, while this film lies on the unreacted crystal. The angle was not scored, and the height and any barrier are unchecked.", "properties": {}}, "warnings": ["This face's ending names its highest atoms, or an ionic crystal's highest cation, which needn't make up its whole outer plane.", "The pair was screened for reactions by a potential with no spin, which can miss this metal's."], "work_of_adhesion_J_per_m2": 3.69, "work_to_part_J_per_m2": 3.69, "work_to_part_before_sides_relax_J_per_m2": 5.11, "work_to_part_by_PET_MAD_J_per_m2": 4.38, "contact_angle_degrees": 63, "metal_surface_energy_J_per_m2": 2.55, "ceramic_surface_energy_mean_of_both_faces_J_per_m2": 2.35, "first_layer_above_highest_ceramic_atom_angstrom": 1.5, "first_layer_to_nearest_ceramic_atom": {"Co–Ti": {"least_angstrom": 2.11, "mean_angstrom": 2.59}, "Co–Si": {"least_angstrom": 2.48, "mean_angstrom": 3.27}}, "in_the_top_angstrom_of_a_cell_of_the_bare_face": "2 Ti", "area_angstrom2": 47.8, "film_principal_strains": [0.0052, 0.0052], "angle_as_laid_between_film_shortest_in_plane_bond_and_face_shortest_repeat_degrees": 0.0, "k_mesh": [4, 4, 1], "crystals": ["Ti₅Si₃ is indexed in P63/mcm, with a = 7.432 Å, c = 5.100 Å, as DFT relaxed it. It started from the Crystallography Open Database's entry 1541130, which PET-MAD relaxed first."], "structure_relaxed_by_PET_MAD": {"cell_angstrom": [[-3.716, 6.436, 0.0], [-7.432, 0.0, 0.0], [0.0, 0.0, 27.204]], "elements": ["Ti", "Ti", "Ti", "Si", "Si", "Si", "Ti", "Ti", "Ti", "Ti", "Ti", "Si", "Si", "Si", "Ti", "Ti", "Ti", "Ti", "Ti", "Si", "Si", "Si", "Ti", "Ti", "Ti", "Ti", "Ti", "Si", "Si", "Si", "Ti", "Ti", "Co", "Co", "Co", "Co", "Co", "Co", "Co", "Co", "Co", "Co", "Co", "Co", "Co", "Co", "Co", "Co", "Co", "Co", "Co", "Co", "Co", "Co", "Co", "Co", "Co", "Co", "Co", "Co", "Co", "Co", "Co", "Co", "Co", "Co", "Co", "Co"], "positions_angstrom": [[-5.559, 0.001, 5.673], [-4.653, 4.814, 5.672], [-8.368, 1.624, 5.672], [-2.872, 0.001, 5.5], [-5.994, 2.489, 5.5], [-9.71, 3.949, 5.503], [-3.716, 2.146, 6.614], [-7.43, 4.292, 6.614], [-1.835, 0.001, 8.087], [-6.514, 1.591, 8.088], [-10.229, 4.846, 8.089], [-4.486, 0.0, 8.052], [-5.188, 3.886, 8.053], [-8.904, 2.551, 8.052], [-7.432, 4.291, 9.327], [-3.716, 2.145, 9.327], [-5.59, 0.0, 10.614], [-4.636, 4.842, 10.614], [-0.921, 1.596, 10.616], [-2.918, 0.001, 10.63], [-5.972, 2.529, 10.632], [-2.257, 3.908, 10.632], [-3.717, 2.148, 11.876], [-7.434, 4.292, 11.874], [-1.774, 0.002, 13.388], [-6.545, 1.54, 13.394], [-2.83, 4.907, 13.386], [-8.178, 6.442, 13.131], [-5.197, 3.868, 13.129], [-1.487, 2.573, 13.13], [-7.43, 4.296, 14.36], [-3.716, 2.15, 14.374], [-16.082, 10.792, 15.484], [-13.598, 10.673, 15.721], [-18.581, 10.73, 16.38], [-14.858, 8.588, 16.403], [-12.342, 8.54, 15.486], [-17.304, 8.641, 15.722], [-17.406, 12.881, 15.722], [-14.865, 12.877, 15.508], [-19.881, 12.863, 15.486], [-17.158, 9.925, 17.825], [-14.867, 10.238, 17.828], [-12.562, 9.903, 17.823], [-16.291, 7.764, 17.827], [-13.435, 7.76, 17.83], [-11.152, 7.899, 17.622], [-18.594, 12.367, 17.823], [-16.124, 12.144, 17.621], [-13.6, 12.155, 17.622], [-16.105, 10.733, 19.7], [-13.627, 10.733, 19.7], [-18.582, 10.733, 19.7], [-14.866, 8.588, 19.7], [-12.389, 8.588, 19.7], [-17.343, 8.588, 19.7], [-17.343, 12.878, 19.7], [-14.866, 12.878, 19.7], [-19.82, 12.878, 19.7], [-17.343, 10.018, 21.704], [-14.866, 10.018, 21.704], [-12.389, 10.018, 21.704], [-16.105, 7.873, 21.704], [-13.627, 7.873, 21.704], [-11.15, 7.873, 21.704], [-18.582, 12.163, 21.704], [-16.105, 12.163, 21.704], [-13.627, 12.163, 21.704]]}, "structure_relaxed_by_DFT": {"cell_angstrom": [[-3.716, 6.436, 0.0], [-7.432, 0.0, 0.0], [0.0, 0.0, 27.204]], "elements": ["Ti", "Ti", "Ti", "Si", "Si", "Si", "Ti", "Ti", "Ti", "Ti", "Ti", "Si", "Si", "Si", "Ti", "Ti", "Ti", "Ti", "Ti", "Si", "Si", "Si", "Ti", "Ti", "Ti", "Ti", "Ti", "Si", "Si", "Si", "Ti", "Ti", "Co", "Co", "Co", "Co", "Co", "Co", "Co", "Co", "Co", "Co", "Co", "Co", "Co", "Co", "Co", "Co", "Co", "Co", "Co", "Co", "Co", "Co", "Co", "Co", "Co", "Co", "Co", "Co", "Co", "Co", "Co", "Co", "Co", "Co", "Co", "Co"], "positions_angstrom": [[-5.559, 0.001, 5.673], [-4.653, 4.814, 5.672], [-8.368, 1.624, 5.672], [-2.872, 0.001, 5.5], [-5.994, 2.489, 5.5], [-9.71, 3.949, 5.503], [-3.716, 2.146, 6.614], [-7.43, 4.292, 6.614], [-1.835, 0.001, 8.087], [-6.514, 1.591, 8.088], [-10.229, 4.846, 8.089], [-4.486, 0.0, 8.052], [-5.188, 3.886, 8.053], [-8.904, 2.551, 8.052], [-7.432, 4.291, 9.327], [-3.716, 2.145, 9.327], [-5.586, 0.001, 10.586], [-4.637, 4.84, 10.584], [-0.921, 1.599, 10.586], [-2.913, 0.001, 10.628], [-5.974, 2.526, 10.629], [-2.258, 3.914, 10.628], [-3.714, 2.147, 11.862], [-7.431, 4.294, 11.862], [-1.79, 0.006, 13.296], [-6.532, 1.552, 13.302], [-2.821, 4.887, 13.297], [-8.179, 6.438, 13.103], [-5.198, 3.87, 13.101], [-1.48, 2.573, 13.104], [-7.429, 4.295, 14.35], [-3.714, 2.15, 14.344], [-16.061, 10.758, 15.531], [-13.586, 10.67, 15.827], [-18.574, 10.736, 16.461], [-14.86, 8.592, 16.451], [-12.382, 8.544, 15.532], [-17.297, 8.652, 15.826], [-17.411, 12.884, 15.828], [-14.859, 12.881, 15.625], [-19.853, 12.899, 15.531], [-17.228, 9.977, 18.03], [-14.865, 10.146, 18.002], [-12.469, 9.956, 18.034], [-16.198, 7.804, 18.003], [-13.504, 7.823, 18.001], [-11.155, 7.88, 17.743], [-18.583, 12.279, 18.034], [-16.087, 12.153, 17.741], [-13.605, 12.179, 17.742], [-16.096, 10.738, 19.987], [-13.619, 10.738, 19.987], [-18.574, 10.738, 19.987], [-14.858, 8.593, 19.987], [-12.381, 8.593, 19.987], [-17.335, 8.593, 19.987], [-17.335, 12.883, 19.987], [-14.858, 12.883, 19.987], [-19.812, 12.883, 19.987], [-17.335, 10.023, 21.991], [-14.858, 10.023, 21.991], [-12.381, 10.023, 21.991], [-16.097, 7.877, 21.991], [-13.619, 7.877, 21.991], [-11.142, 7.877, 21.991], [-18.574, 12.168, 21.991], [-16.097, 12.168, 21.991], [-13.619, 12.168, 21.991]]}, "notes_on_the_results": {"warnings": ["By PET-MAD's energies of known phases, these two would react, by 0.36 eV an atom. This is their contact before any new phase has grown."]}, "run_times": ["search of a film's placings with PET-MAD (68 atoms): 105 s on 16 vCPUs (AMD EPYC).", "r²SCAN+rVV10 relaxation of a slab, 5 runs (32 to 68 atoms): 34 to 1,945 s each on 16 vCPUs (AMD EPYC, Intel Xeon)."]}